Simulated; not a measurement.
{"film": "W", "face": "W(110)", "precursor": "WOF4", "co_reactants": ["CH3CH2I", "H2"], "about": "A calculated cycle of thermal atomic layer deposition (ALD), in growth on one face of the film itself, so it says nothing of nucleation on another material. Its values are calculated, and use a measurement only where they say so. The precursor and the process may never have been tried, and volatility wasn't calculated. * marks an adsorbed species, (g) a gas and (s) a solid. Formulas show which atoms are joined, and no multiple bonds.", "caveat": "In rev-vdW-DF2's tests of this slab with Cl, CO and an adatom, a finer k-mesh than the energies' moved an energy of adsorption by up to 0.04 eV (2.1%), a wider cell (where the site was the same) by 0.010 eV (0.5%), and more held layers by 0.02 eV (0.8%), where the percentages are of those energies' mean size.", "series": ["Thermal ALD on W(110) with CH3CH2I and then H2, in which the metal's precursor changes", "Thermal ALD on W(110) from WOF4, in which the co-reactant changes", "Thermal ALD from WOF4 and CH3CH2I and then H2, in which the film or its face changes"], "conditions": "WOF4 at 10 Pa for 2 s, then CH3CH2I at 100 Pa for 10 s, then H2 at 100 Pa for 10 s, each followed by 5 s in vacuum.", "method": {"slab": "The slab was cut from the crystal at rev-vdW-DF2's lattice (a = 3.172 Å), and is 6.7 Å thick, with its lowest 50% of atoms held.", "dft": "Plane-wave PAW DFT in our DFT code. Each adsorbed fragment and each step was calculated alone on a slab about 11 to 14 Å wide. Learned potentials proposed poses and paths, and rev-vdW-DF2 gave the structures and the adsorbates' harmonic vibrations. r²SCAN+rVV10, optB88-vdW and RPBE are single points on those. optB88-vdW is close kin to rev-vdW-DF2, so their agreement shows little. RPBE has no dispersion, and can leave a molecule unbound on those structures, which acts as a false barrier to its landing, so its kinetics means little for bulky precursors.", "network": "The steps were listed by rule: the loss of each ligand, the scissions of small fragments, chosen transfers of H and of ligands, and the ways to volatile products. A step outside that list may be faster. A metal complex or silane that any of our cycles doses is taken only in the pose in which it lands, even where a step makes it on the face. Some have a form that is lower by 0.2 to about 2 eV, so such a step can be far too slow. A larger ligand breaks down only by the one or two routes that a rough search with the learned potential PET-MAD found easiest, and takes H in one order. That choice matters: for one Ru precursor, adding other cycles' carbon fragments cut the growth 7 to 600 times, and the precursor's own deposition thousands of times.", "rates": "Harmonic transition-state theory, on the adsorbates' own modes less a saddle's lowest, with those under 50 cm⁻¹ raised to that, and ideal gases with their full entropy. There's no tunnelling, and equivalent paths count once. Diffusion and a molecule's landing in its adsorbed state are assumed to have no barrier. An atom joins or leaves a solid, with no barrier, as a bare adatom. On a flat face a lone one usually lies well above the solid, so the last ligand may leave more easily at a real step or island. A metal atom can also do so with one of the face's O, as at a kink, and in a further run with one halogen. Either can give etching, which may or may not be real. Where DFT's layers of a compound film's own elements, or of Al or Zn, gather into islands, atoms also pass straight between those and the solids, which can speed etching as well as growth, though a step's values are a lone adatom's. Other atoms first have to leave theirs.", "simulation": "Our own mean-field rate equations, with 15 sites a nm² and nothing fitted to measurements, ran from the clean face for up to 100 cycles. Residues can go on building up for thousands, so even a growth that isn't marked as still changing may later fall, or stop. By-products never return, one with a metal, Si or B but no C or H leaves no faster than its vapour pressure in that functional allows (where it isn't also a reactant, and the calculated solids and 100 Pa of O2 can make it up; RPBE's is often many powers of ten above the others', and can give false etching), and the face keeps its structure. In a cycle, residues stay on top and block the face, and a solid that their chemical potentials favour is only noted. The precursor was also run by itself, on the steps that all its cycles on this face share, and once more with its metal's carbides, nitrides, oxides and phosphides free to grow and one atomic layer of the film within reach. Any carbon of its own can also become graphite, with no barrier, in a third such run, and in no other. In those three its own O, and its N except on a nitride, are crowded as its other fragments are. No other solid has a surface of its own, so the model can miss the growth of an oxide that ends a real window. The cycles ended sooner only where they repeated exactly, or were very slow to integrate. Any others are marked as still changing if their deposit varied by over 5% plus 0.005 atoms a nm² in the last 30, unless they swing. A swing's mean can depend on the time steps. Bare foreign adatoms that are under 1e-20 a site name no solid, unless the face also holds islands of them, or bare carbon chains. A gas whose solids weren't calculated is assumed to have another halide's vapour pressure: WI3 takes WCl3's, WI4 takes WCl4's, WOI4 takes WOCl4's and WO2I2 takes WO2Cl2's. In rev-vdW-DF2 at 300 °C, 37 pairs of one metal's like chlorides, bromides and iodides, of which at least one was under 100 Pa, differed by a mean 0.8 powers of ten (6% of the free energy of vaporisation), and Mo's and Rh's fluorides by up to 4.", "crowding": "A fragment's binding weakens as in DFT's layers of it, or of one with the same two or more atoms other than H, and steeply beyond the densest, which a small cell can make too sharp for a large ligand. Any other, and NH3, is raised by the layer's spreading pressure times its van der Waals footprint, and if it's volatile by at most its binding. Any attraction in DFT's layers is left out, unless single atoms gather into islands. A gas with a calculated vapour pressure counts as volatile above 1e-4 Pa, a sharp switch that can itself start or stop the growth. Only this cycle's own layers lend their curves, so another cycle on this face may crowd the same fragment differently. A molecule that may lie on top of the layer takes almost no room, so one that evaporates slowly can pile up past a layer. A metal complex's saddle is raised as its reactants are, and any other by the mean of its two sides. There are no hydrogen bonds between unlike species, so NH3 and H2O are hindered too much. In 5678 of our rev-vdW-DF2 calculations of a fragment or a saddle in a layer of another, made after this rule was chosen, the mean rise was 0.52 eV, and 0.80 eV by this rule, whose mean error was 0.50 eV (77% of the rises' mean size). 40% of those layers were of O, CO, Cl or F, and 75% on pure metals. A full layer can jam, since a step's products need their whole size in it, which can give a false lack of growth. Growth can be very sensitive to those sizes: making one residue 7% smaller cut one cycle's a hundredfold, and giving fragments that differ only in H their own sizes, in place of one, moved some onsets by over 200 K, in several functionals alike. The model also assumes that H crowds only H, that bare metal atoms crowd only each other, that a co-reactant's own O, N, halogen, Si, B, Al or Zn species crowd only each other (but for O beside a halide or oxide precursor), and that all the rest crowd each other. In DFT's layers those groups do crowd each other. The assumption stands in for a real layer's defects and for reactions on top of it, so the groups' amounts can add up to more than a real face holds. One further run has a single group. Where a layer was calculated in two cells, and its lone fragment binds more strongly in the wider one than in the narrower, that gain is left out, as is any smaller repulsion."}, "checks_against_measurements": ["This model missed our pass mark against published processes (70% of each outcome right, and temperatures within 50 K, better than guessing their median and 75% in order). So did an earlier version, whose cases guided its changes. It ran at its own doses, on flat faces, and is fitted to no case, but wasn't built blind to any. Growth counted, self-limited or not, at any temperature that the paper tried, unless one foreign solid stayed favoured. The figures are rev-vdW-DF2's. Its new cases are too few for a pass. Of 6 processes that grew the metal, it grew it in 3, but all of those are just old cases with one more dose. In 6 that grew an oxide or a nitride, it grew no metal, but nothing else either. For 7 precursors, its temperatures of decomposition were a mean 219 K from the published ones (42% of the absolute temperature; +162 K with its sign), or 120 K (23%; +40 K) if their carbon can become graphite, against 85 K for guessing their median. Many of the published ones are only upper bounds, and one is disputed. On the old cases, which are no test of the changes, it grew the metal in 19 of the 24 that did (RPBE in 4, and rev-vdW-DF2 in 2 if every adsorbate crowds every other), and wrongly in 3 of the 11 that didn't. It was off by 78 K (16%; +58 K) in 18 lowest reported temperatures of growth, against 47 K for guessing, and by 267 K (50%; +255 K) in 8 of decomposition, or 126 K (24%; +37 K) with graphite, against 86 K. Temperatures outside 50 to 650 °C count as those ends, and without graphite 9 of the 15 precursors didn't decompose below 650 °C. Most of the processes that grew the metal burn the ligands of Ru, Rh or Ir, and none confirms the model's growth from a chloride, or of a silicide or an aluminide.", "The model also missed our pass mark on published processes for Co, Cu, Ni, Pt, W and four nitrides, with no silicide or aluminide among them. They were listed beforehand, but the model was then changed after runs on closely related cycles, and a few weren't calculated. In rev-vdW-DF2 it grew the metal in 13 of 15 that did (7 if every adsorbate crowds every other, and 4 in RPBE), though two of those were only a Cu precursor's own decomposition. The count stayed at 13 until more of nitrogen's steps were added, which made it 14, but that came after these results had been seen, so the gain is no test. It grew the metal in just 2 of 12 more that had been set aside as poorer tests. It grew a conducting nitride in 2 of 10 that did, and only from 450 °C. Of 28 that gave an oxide, another nitride or nothing, it wrongly grew the conductor in 11 (4 with that crowding), and nothing in 14. With O₂ or O₃ as the only co-reactant, all 12 processes of Co, Cu, Ni and W really gave oxides, but it gave the metal in 7. It was off by a mean 122 K (23% of the absolute temperature; +89 K with its sign) in 11 lowest reported temperatures of growth, most of all on the nitrides, against 79 K for guessing their median. In 11 temperatures of decomposition, many only bounds and none on Cu or Ni, it was off by 264 K (51%; +264 K), or 135 K (26%; +84 K) with graphite, against 66 K. Those figures count as 650 °C the 2 that didn't grow below that, and the 7 that didn't decompose (1 with graphite).", "Against the tabulated enthalpies of 26 whole reactions of 12 precursors (halides, carbonyls and RuO₄), for each molecule of precursor, the mean absolute error was 1.57 eV (47% of the mean size) in rev-vdW-DF2, 1.59 (47%) in r²SCAN+rVV10, 1.94 (57%) in optB88-vdW and 1.76 (52%) in RPBE. Every one was too far uphill in every method, so the methods' spread doesn't show this error. VASP repeated three of them in all but RPBE, and was a further 0.05 to 0.36 eV uphill (2% to 13% of the error). In rev-vdW-DF2, 93 differences between them of over 0.3 eV (5.1 on average) were 15% off, and 95% had the right sign. So rev-vdW-DF2 missed our pass mark (0.5 eV and 15%). For 3 that burn two precursors' ligands, the mean absolute error was 5.53 eV (8.9% of the mean size) in rev-vdW-DF2, 4.46 (7.1%) in r²SCAN+rVV10, 5.67 (9.1%) in optB88-vdW and 4.88 (7.8%) in RPBE. So rev-vdW-DF2 missed our pass mark (the same).", "Against 15 barriers of small molecules on Ru, Rh, Ir and NiAl, derived from measurements (three are those of functionals that match molecular beams, one of them RPBE), the mean absolute error was 0.41 eV (46% of the mean size) in rev-vdW-DF2, 0.50 (55%) in r²SCAN+rVV10, 0.35 (39%) in optB88-vdW and 0.16 (18%) in RPBE. On average rev-vdW-DF2 put the 7 from the gas 0.56 eV (77%) too low, the 5 splittings on the surface 0.29 eV (31%) too low and the 3 recombinations 0.28 eV (22%) too high. In rev-vdW-DF2, 29 differences between them of over 0.2 eV (0.87 on average) were 58% off, and 86% had the right sign. So rev-vdW-DF2 missed our pass mark (0.2 eV and 25%, with differences under 50% off and 85% right in sign). RPBE met it. Trends between faces are barely tested. No measured case had a halogen, a precursor or a large ligand, or was on Mo or a silicide.", "Against 9 binding energies of H, O and small molecules on Ru, Rh and Ir, derived from measurements, the mean absolute error was 0.33 eV (29% of the mean size) in rev-vdW-DF2, 0.49 (43%) in r²SCAN+rVV10, 0.33 (29%) in optB88-vdW and 0.29 (25%) in RPBE. In rev-vdW-DF2, all of them were too strong. RPBE's error is mostly that of NH₃ and two alkanes, which it binds too weakly or not at all. In rev-vdW-DF2, 7 differences between them of over 0.2 eV (0.61 on average) were 25% off, and 100% had the right sign. So rev-vdW-DF2 missed our pass mark (0.2 eV and 25%, with differences under 50% off and 85% right in sign). Trends between faces are barely tested. No measured case had a halogen, a precursor or a large ligand, or was on Mo or a compound."], "this_network": {"fragments": 83, "steps": {"with a saddle": 133, "with no saddle on their lowest proposed path": 6, "with an estimated top": 7, "dropped, since a fragment of theirs falls apart by itself": 3}, "layers": 12}, "how_steps_are_given": "Each functional's list is the reaction energy and the barrier (electronic, in eV), and log10 of the rate constant per second at 200, 300 and 400 °C. All are for the bare face, and count from reactants that lie apart, so crowding changes them. A rate is the constant times each reactant's coverage, and a landing's is for one site at its dose's pressure. The bonds and the prefactor are rev-vdW-DF2's, and the prefactor goes with the electronic barrier at 300 °C. The lists of fastest steps rank only scissions, chosen transfers and desorption, and not additions or most other reverse steps, which may be faster.", "cycle": {"simulation": "rev-vdW-DF2's at 625 °C", "outcome": "self-limited growth, with solid WC favoured", "its last cycle's balance for each W atom, to two figures, without traces but with side reactions, which an endless supply of gas can make huge": "53 WOF4(g) + 3.1 CH3CH2I(g) → W(s) + 22 WF6(g) + 5.6 WF5(g) + 0.18 WF4(g) + 0.54 WOF3(g) + 23 WO2F2(g) + 0.046 C2H2(g) + 6.1 CO(g) + 6.8 H2(g) + 0.083 I2(g) + 0.27 HF(g) + 1.5 HI(g) + 1.5 I(g)", "route": "One closed route along that cycle's net flows, for one unit of W. Others run beside it, so its net reaction needn't be the balance. On balance this route takes up no H2.", "net": {"reaction": "3 WOF4(g) + 3/2 CH3CH2I(g) → W(s) + 2 WF6(g) + 3 CO(g) + 3 H2(g) + 3/2 HI(g)", "electronic energy, and free energy at 200, 300 and 400 °C with each gas at 1 bar, in eV": {"rev-vdW-DF2": [7.13, 3.29, 2.67, 2.04], "r²SCAN+rVV10": [7.53, 3.69, 3.06, 2.43], "optB88-vdW": [7.15, 3.31, 2.68, 2.06], "RPBE": [7.23, 3.39, 2.76, 2.13]}, "agreement": "The functionals agree on the sign at 300 °C, where they differ by up to 0.39 eV, or 14% of its mean size.", "by_other_methods": {"about": "Enthalpy at 298 K, partly from measurement. The gases and the solid's free atoms are in each method, in Gaussians, with rev-vdW-DF2's vibrations. The atoms condense by their elements' measured enthalpies of sublimation (CRC Handbook, 2000), and a compound forms from its elements in rev-vdW-DF2. It has no spin–orbit coupling, whose lowering of a heavy atom would put deposition further downhill. No rate or simulation uses it. Against the tabulated enthalpies of 12 reductions of gaseous halides and oxides by H₂, the mean absolute error was 0.46 eV (20% of the mean size) in ωB97M-V, 0.55 (23%) in ωB97M(2) and 0.35 (15%) in CCSD(T). So ωB97M-V missed our pass mark (0.5 eV and 15%). On the 26 reactions by which the slabs' methods were checked, the mean absolute error was 0.72 eV (21% of the mean size) in ωB97M-V, 0.85 (25%) in ωB97M(2) and 0.32 (9.4%) in CCSD(T). On the 3 that burn ligands, the mean absolute error was 1.68 eV (2.7% of the mean size) in ωB97M-V, 1.68 (2.7%) in ωB97M(2) and 0.32 (2.1%) in CCSD(T) (on the 1 that gave a value). No scored case had Rh or Ir.", "enthalpy_at_25_°C_eV": {"CCSD(T)": 5.53, "ωB97M-V": 4.86, "ωB97M(2)": 5.9}}}, "doses": [{"dose": "WOF4", "sum": "3 WOF4(g) + 3/2 C2* → W(s) + 2 WF6(g) + 3 CO(g)", "steps": [{"step": "WOF4(g) → WOF4*", "times": "3", "rev-vdW-DF2": [-2.87, 0.0, 3.7, 3.6, 3.6], "r²SCAN+rVV10": [-3.4, 0.0, 3.7, 3.6, 3.6], "optB88-vdW": [-2.9, 0.0, 3.7, 3.6, 3.6], "RPBE": [-1.44, 0.0, 3.7, 3.6, 3.6]}, {"step": "WOF4* → WF4* + O*", "times": "2", "rev-vdW-DF2": [-0.96, 0.14, 11.0, 11.2, 11.4], "r²SCAN+rVV10": [-1.1, 0.08, 11.6, 11.7, 11.8], "optB88-vdW": [-0.94, 0.15, 10.8, 11.1, 11.3], "RPBE": [-0.91, 0.2, 10.4, 10.7, 11.0], "bonds_at_the_saddle": "W–O 2.47 Å", "log10_prefactor": 12.5}, {"step": "WOF4* → WOF3* + F*", "rev-vdW-DF2": [-0.76, 0.15, 11.4, 11.7, 11.9], "r²SCAN+rVV10": [-0.8, 0.19, 11.0, 11.4, 11.6], "optB88-vdW": [-0.76, 0.14, 11.5, 11.7, 11.9], "RPBE": [-0.79, 0.07, 12.3, 12.4, 12.5], "bonds_at_the_saddle": "W–F 2.90 Å", "log10_prefactor": 13.0}, {"step": "WOF3* → WF3* + O*", "rev-vdW-DF2": [-0.46, 0.67, 5.6, 6.8, 7.7], "r²SCAN+rVV10": [-0.56, 0.66, 5.6, 6.8, 7.7], "optB88-vdW": [-0.42, 0.68, 5.4, 6.7, 7.5], "RPBE": [-0.39, 0.72, 5.0, 6.3, 7.2], "bonds_at_the_saddle": "W–O 2.79 Å", "log10_prefactor": 12.6}, {"step": "WF3* → WF2* + F*", "rev-vdW-DF2": [-0.03, 0.67, 6.2, 7.4, 8.3], "r²SCAN+rVV10": [-0.02, 0.72, 5.6, 6.9, 7.9], "optB88-vdW": [-0.03, 0.66, 6.3, 7.5, 8.4], "RPBE": [0.12, 0.59, 7.0, 8.1, 8.8], "bonds_at_the_saddle": "W–F 2.92 Å", "log10_prefactor": 13.3}, {"step": "WF2* → WF* + F*", "rev-vdW-DF2": [0.23, 0.71, 5.9, 7.2, 8.1], "r²SCAN+rVV10": [0.23, 0.79, 5.0, 6.5, 7.5], "optB88-vdW": [0.23, 0.71, 5.9, 7.2, 8.2], "RPBE": [0.08, 0.51, 8.1, 9.0, 9.7], "bonds_at_the_saddle": "W–F 2.59 Å", "log10_prefactor": 13.5}, {"step": "C2* → 2 C*", "times": "3/2", "rev-vdW-DF2": [0.17, 1.89, -6.3, -2.8, -0.4], "r²SCAN+rVV10": [0.07, 1.94, -6.9, -3.3, -0.8], "optB88-vdW": [0.24, 1.89, -6.3, -2.8, -0.4], "RPBE": [0.37, 1.86, -6.0, -2.6, -0.2], "bonds_at_the_saddle": "C–C 2.04 Å", "log10_prefactor": 13.8}, {"step": "WF* → W* + F*", "rev-vdW-DF2": [0.62, 0.96, 2.4, 4.1, 5.4], "r²SCAN+rVV10": [0.65, 1.06, 1.3, 3.2, 4.6], "optB88-vdW": [0.61, 0.93, 2.6, 4.4, 5.6], "RPBE": [0.86, 1.13, 0.5, 2.6, 4.1], "bonds_at_the_saddle": "W–F 3.23 Å", "log10_prefactor": 12.5}, {"step": "WF4* + F* → WF5*", "times": "2", "rev-vdW-DF2": [0.54, 0.82, 2.9, 4.5, 5.5], "r²SCAN+rVV10": [0.55, 0.82, 2.9, 4.5, 5.5], "optB88-vdW": [0.55, 0.83, 2.9, 4.4, 5.5], "RPBE": [0.55, 0.9, 2.1, 3.8, 5.0], "bonds_at_the_saddle": "W–F 2.09 Å", "log10_prefactor": 11.7}, {"step": "WF5* + F* → WF6*", "times": "2", "rev-vdW-DF2": [1.99, 1.99, -7.1, -3.3, -0.6], "r²SCAN+rVV10": [2.14, 2.14, -8.7, -4.6, -1.7], "optB88-vdW": [1.86, 1.86, -5.7, -2.1, 0.4], "RPBE": [1.49, 1.49, -2.4, 0.1, 1.9], "bonds_at_the_saddle": "W–F 2.18 Å", "log10_prefactor": 14.2}, {"step": "WF6* → WF6(g)", "times": "2", "rev-vdW-DF2": [1.14, 1.14, 3.7, 5.6, 7.0], "r²SCAN+rVV10": [1.62, 1.62, -1.5, 1.4, 3.4], "optB88-vdW": [1.32, 1.32, 1.8, 4.1, 5.7], "RPBE": [0.17, 0.17, 13.0, 13.1, 13.1], "log10_prefactor": 15.7}, {"step": "C* + O* → CO*", "times": "3", "rev-vdW-DF2": [1.85, 2.49, -13.0, -8.4, -5.2], "r²SCAN+rVV10": [2.06, 2.76, -15.9, -10.8, -7.2], "optB88-vdW": [1.81, 2.45, -12.6, -8.0, -4.9], "RPBE": [1.53, 2.36, -11.6, -7.2, -4.2], "bonds_at_the_saddle": "C–O 1.88 Å", "log10_prefactor": 13.5}, {"step": "CO* → CO(g)", "times": "3", "rev-vdW-DF2": [-5.1, -1.4, 1.2], "r²SCAN+rVV10": [2.33, 2.33, -8.1, -3.9, -1.0], "optB88-vdW": [1.95, 1.95, -4.0, -0.5, 1.9], "RPBE": [1.52, 1.52, 0.5, 3.2, 5.1], "log10_prefactor": 16.6}, {"step": "W* → W(s)", "reaction_energy_eV": {"rev-vdW-DF2": -1.3, "r²SCAN+rVV10": -1.36, "optB88-vdW": -1.22, "RPBE": -1.2}}]}, {"dose": "CH3CH2I", "sum": "3/2 CH3CH2I(g) → 15/4 H2(g) + 3/2 C2* + 3/2 I*", "steps": [{"step": "CH3CH2I(g) → CH3CH2I*", "times": "3/2", "rev-vdW-DF2": [-1.35, 0.0, 4.8, 4.8, 4.7], "r²SCAN+rVV10": [-1.56, 0.0, 4.8, 4.8, 4.7], "optB88-vdW": [-1.32, 0.0, 4.8, 4.8, 4.7], "RPBE": [-0.52, 0.0, 4.8, 4.8, 4.7]}, {"step": "CH3CH2I* → CH2CH2I* + H*", "times": "3/2", "note": "In DFT further bonds parted beyond its top.", "rev-vdW-DF2": [-0.56, 0.09, 12.1, 12.1, 12.1], "r²SCAN+rVV10": [-0.78, 0.05, 12.5, 12.4, 12.4], "optB88-vdW": [-0.41, 0.13, 11.7, 11.7, 11.8], "RPBE": [-0.17, 0.27, 10.1, 10.5, 10.7], "bonds_at_the_saddle": "C–H 1.21 Å", "log10_prefactor": 12.9}, {"step": "CH2CH2I* → CH2ICH* + H*", "times": "3/2", "note": "Its top isn't a converged saddle, but is held where a learned potential's was.", "rev-vdW-DF2": [-0.26, 0.15, 11.8, 12.1, 12.4], "r²SCAN+rVV10": [-0.26, 0.24, 10.8, 11.3, 11.7], "optB88-vdW": [-0.24, 0.07, 12.6, 12.8, 12.9], "RPBE": [-0.26, 0.07, 12.6, 12.8, 13.0], "log10_prefactor": 13.4}, {"step": "CH2ICH* → CH2CH* + I*", "times": "3/2", "rev-vdW-DF2": [-2.48, 0.01, 12.1, 12.1, 12.1], "r²SCAN+rVV10": [-2.8, 0.01, 12.1, 12.2, 12.2], "optB88-vdW": [-2.38, 0.02, 12.0, 12.1, 12.1], "RPBE": [-2.36, 0.02, 12.0, 12.0, 12.0], "bonds_at_the_saddle": "C–I 2.26 Å", "log10_prefactor": 12.2}, {"step": "CH2CH* → C2H2* + H*", "times": "3/2", "rev-vdW-DF2": [-1.31, 0.09, 12.1, 12.2, 12.3], "r²SCAN+rVV10": [-1.52, 0.04, 12.6, 12.7, 12.7], "optB88-vdW": [-1.26, 0.13, 11.7, 11.9, 12.0], "RPBE": [-1.32, 0.09, 12.1, 12.2, 12.3], "bonds_at_the_saddle": "C–H 1.23 Å", "log10_prefactor": 13.0}, {"step": "C2H2* → CHC* + H*", "times": "3/2", "rev-vdW-DF2": [-0.01, 1.15, 2.6, 4.5, 5.9], "r²SCAN+rVV10": [-0.11, 1.22, 1.9, 3.9, 5.4], "optB88-vdW": [0.02, 1.18, 2.2, 4.2, 5.6], "RPBE": [0.02, 1.21, 1.9, 3.9, 5.4], "bonds_at_the_saddle": "C–H 1.66 Å", "log10_prefactor": 14.6}, {"step": "CHC* → C2* + H*", "times": "3/2", "rev-vdW-DF2": [-0.15, 1.0, 3.8, 5.5, 6.7], "r²SCAN+rVV10": [-0.28, 1.04, 3.5, 5.2, 6.4], "optB88-vdW": [-0.13, 1.04, 3.5, 5.2, 6.4], "RPBE": [-0.12, 1.08, 3.0, 4.9, 6.1], "bonds_at_the_saddle": "C–H 1.61 Å", "log10_prefactor": 14.3}, {"step": "2 H* → H2*", "times": "15/4", "rev-vdW-DF2": [1.03, 1.07, 2.5, 4.6, 6.0], "r²SCAN+rVV10": [1.21, 1.23, 0.6, 3.0, 4.8], "optB88-vdW": [1.0, 1.05, 2.8, 4.7, 6.1], "RPBE": [1.01, 1.06, 2.7, 4.7, 6.1], "bonds_at_the_saddle": "H–H 1.05 Å", "log10_prefactor": 14.0}, {"step": "H2* → H2(g)", "times": "15/4", "rev-vdW-DF2": [0.43, 0.43, 10.3, 11.0, 11.5], "r²SCAN+rVV10": [0.58, 0.58, 8.8, 9.7, 10.4], "optB88-vdW": [0.37, 0.37, 11.0, 11.5, 11.9], "RPBE": [0.25, 0.25, 12.2, 12.6, 12.8], "log10_prefactor": 14.8}]}, {"dose": "H2", "sum": "3/4 H2(g) + 3/2 I* → 3/2 HI(g)", "steps": [{"step": "H2(g) → H2*", "times": "3/4", "rev-vdW-DF2": [-0.43, 0.0, 5.8, 5.7, 5.7], "r²SCAN+rVV10": [-0.58, 0.0, 5.8, 5.7, 5.7], "optB88-vdW": [-0.37, 0.0, 5.8, 5.7, 5.7], "RPBE": [-0.25, 0.0, 5.8, 5.7, 5.7]}, {"step": "H2* → 2 H*", "times": "3/4", "rev-vdW-DF2": [-1.03, 0.04, 13.0, 13.1, 13.0], "r²SCAN+rVV10": [-1.21, 0.02, 13.0, 13.1, 13.1], "optB88-vdW": [-1.0, 0.06, 12.9, 12.9, 12.9], "RPBE": [-1.01, 0.05, 13.0, 13.0, 13.0], "bonds_at_the_saddle": "H–H 1.05 Å", "log10_prefactor": 13.4}, {"step": "H* + I* → HI*", "times": "3/2", "rev-vdW-DF2": [2.4, 2.41, -12.1, -7.7, -4.6], "r²SCAN+rVV10": [2.66, 2.67, -14.9, -10.0, -6.5], "optB88-vdW": [2.37, 2.4, -12.0, -7.6, -4.4], "RPBE": [2.34, 2.39, -11.9, -7.5, -4.4], "bonds_at_the_saddle": "I–H 1.75 Å", "log10_prefactor": 13.5}, {"step": "HI* → HI(g)", "times": "3/2", "rev-vdW-DF2": [0.84, 0.84, 6.5, 8.0, 9.0], "r²SCAN+rVV10": [0.99, 0.99, 5.0, 6.7, 7.9], "optB88-vdW": [0.79, 0.79, 7.1, 8.4, 9.4], "RPBE": [0.26, 0.26, 12.8, 13.1, 13.1], "log10_prefactor": 15.4}]}]}, "competing_reactions": {"fastest_steps_of_each_reactant_and_ligand": {"WOF4*": [{"step": "WOF4* → WOF3* + F*", "values": "as above"}, {"step": "WOF4* → WF4* + O*", "values": "as above"}, {"step": "WOF4* + H* → WOF3* + HF*", "note": "Its top is the highest of several saddles.", "rev-vdW-DF2": [0.85, -7.9, -4.2, -1.6], "r²SCAN+rVV10": [1.02, 2.15, -9.0, -5.0, -2.3], "optB88-vdW": [0.88, 2.11, -8.6, -4.7, -2.0], "RPBE": [0.65, 2.21, -9.6, -5.6, -2.8], "bonds_at_the_saddle": "W–F 2.18 Å, F–H 1.16 Å", "log10_prefactor": 13.8}, {"step": "WOF4* → WOF4(g)", "rev-vdW-DF2": [2.87, 2.87, -12.5, -7.3, -3.7], "r²SCAN+rVV10": [3.4, 3.4, -18.1, -12.0, -7.7], "optB88-vdW": [2.9, 2.9, -12.8, -7.6, -3.9], "RPBE": [1.44, 1.44, 2.7, 5.2, 7.0], "log10_prefactor": 17.9}], "CH3CH2I*": [{"step": "CH3CH2I* → CH2CH2I* + H*", "values": "as above"}, {"step": "CH3CH2I* → C2H2* + 3 H* + I*", "note": "Its top isn't a converged saddle, but is held where a learned potential's was. In DFT further bonds parted beyond its top. No minimum was found for CH3CHI*, whose pieces stand for it.", "rev-vdW-DF2": [-4.6, 0.11, 10.9, 11.0, 11.2], "r²SCAN+rVV10": [-5.37, 0.11, 10.9, 11.0, 11.2], "optB88-vdW": [-4.3, 0.12, 10.7, 10.9, 11.0], "RPBE": [-4.12, 0.18, 10.1, 10.4, 10.6], "log10_prefactor": 12.0}, {"step": "CH3CH2I* → CH3CH2I(g)", "rev-vdW-DF2": [1.35, 1.35, 2.3, 4.6, 6.3], "r²SCAN+rVV10": [1.56, 1.56, 0.1, 2.8, 4.7], "optB88-vdW": [1.32, 1.32, 2.6, 4.9, 6.5], "RPBE": [0.52, 0.52, 11.2, 12.0, 12.5], "log10_prefactor": 16.5}], "H2*": [{"step": "H2* → 2 H*", "values": "as above"}, {"step": "H2* → H2(g)", "values": "as above"}, {"step": "H2* + F* → HF* + H*", "rev-vdW-DF2": [0.59, 0.84, 3.8, 5.3, 6.3], "r²SCAN+rVV10": [0.6, 0.93, 2.7, 4.4, 5.6], "optB88-vdW": [0.65, 0.86, 3.5, 5.1, 6.2], "RPBE": [0.43, 0.77, 4.5, 5.9, 6.8], "bonds_at_the_saddle": "H–H 1.17 Å, H–F 1.08 Å", "log10_prefactor": 12.7}]}, "the_precursor_alone": {"about": "One dose and purge of the precursor on the clean face at 400 °C, in rev-vdW-DF2's simulation.", "gases_given_off_less_taken_up_per_nm2": {"WOF4(g)": -49, "WF6(g)": 26, "WO2F2(g)": 18, "WF5(g)": 0.071}, "left_on_each_nm2": {"O*": 13, "F*": 0.09}, "doubt": "For its gases to leave at 400 °C, the model's crowding has to weaken their binding: WO2F2's by at least 1.2 eV. On a real face they may stay, or react in another way.", "one_of_its_routes": "WOF4(g) → 1/2 WF6(g) + 1/2 WO2F2(g)", "steps": [{"step": "WOF4(g) → WOF4*", "values": "as above"}, {"step": "WOF4* → WF4* + O*", "times": "1/2", "values": "as above"}, {"step": "WOF4* → WOF3* + F*", "times": "1/2", "values": "as above"}, {"step": "WOF3* → WOF2* + F*", "times": "1/2", "rev-vdW-DF2": [0.15, 0.78, 4.7, 6.2, 7.2], "r²SCAN+rVV10": [0.18, 0.82, 4.3, 5.8, 6.9], "optB88-vdW": [0.15, 0.77, 4.8, 6.2, 7.2], "RPBE": [0.14, 0.76, 5.0, 6.4, 7.4], "bonds_at_the_saddle": "W–F 2.53 Å", "log10_prefactor": 13.0}, {"step": "WF4* + F* → WF5*", "times": "1/2", "values": "as above"}, {"step": "WF5* + F* → WF6*", "times": "1/2", "values": "as above"}, {"step": "WF6* → WF6(g)", "times": "1/2", "values": "as above"}, {"step": "WOF2* + O* → WO2F2*", "times": "1/2", "rev-vdW-DF2": [0.53, 0.8, 4.1, 5.6, 6.6], "r²SCAN+rVV10": [0.55, 0.81, 4.0, 5.5, 6.5], "optB88-vdW": [0.56, 0.8, 4.1, 5.6, 6.6], "RPBE": [0.66, 0.78, 4.3, 5.8, 6.8], "bonds_at_the_saddle": "W–O 2.71 Å", "log10_prefactor": 12.6}, {"step": "WO2F2* → WO2F2(g)", "times": "1/2", "rev-vdW-DF2": [3.74, 3.74, -21.5, -14.7, -9.9], "r²SCAN+rVV10": [4.34, 4.34, -27.9, -20.0, -14.4], "optB88-vdW": [3.7, 3.7, -21.0, -14.3, -9.6], "RPBE": [2.24, 2.24, -5.5, -1.5, 1.3], "log10_prefactor": 18.2}]}, "by_thermodynamics": {"about": "Each reactant's most favourable overall reaction by itself or with the film, whatever its rate, among the calculated solids and this network's gases, by rev-vdW-DF2's free energy at 300 °C.", "WOF4": "none", "CH3CH2I": {"reaction": "5/2 W(s) + CH3CH2I(g) → 1/2 WI2(s) + 2 WC(s) + 5/2 H2(g)", "electronic energy, and free energy at 200, 300 and 400 °C with each gas at 1 bar, in eV": {"rev-vdW-DF2": [-0.76, -1.79, -1.91, -2.02], "r²SCAN+rVV10": [-0.57, -1.6, -1.71, -1.83], "optB88-vdW": [-0.78, -1.81, -1.93, -2.04], "RPBE": [0.36, -0.67, -0.79, -0.9]}, "agreement": "The functionals agree on the sign at 300 °C, where they differ by up to 1.14 eV, or 72% of its mean size."}, "H2": "none"}, "decomposition_in_the_gas": {"method": "Single points in Gaussian bases in our DFT code, on PBE0-D3(BJ) structures, for the single steps that a search with the learned potential OrbMol-v2 found likeliest. Saddles have transition-state theory's rates, and bonds that break without one a ceiling, from rejoining at every collision. The rates are for 10 Pa of the vapour in 100 Pa of N2, and are forward ones alone, so less is lost where the products rejoin. Surfaces, chains and routes of several steps aren't counted, and can be far faster. Against 5 measured rates of silanes' and aluminium alkyls' eliminations at high pressure, the rates were off by a mean factor of 18.1 in ωB97M-V, 19.8 in PBE0-D3(BJ) and 86.0 in r²SCAN-D4. As free-energy barriers, in ωB97M-V, 8 differences between them of over 0.2 eV (0.68 on average) were 29% off, and 100% had the right sign. So ωB97M-V missed our pass mark (tenfold, with differences under 50% off and 85% right in sign). No transition metal's rate was checked, nor the slowing at low pressure. These rates aren't in the simulation.", "WOF4": {"fastest_at_400_°C": "WOF4 → WOF3 + F", "log10 of a ceiling on the calculated channels' forward rate per second at 200, 300 and 400 °C": {"ωB97M-V": [-39.7, -29.6, -22.5], "PBE0-D3(BJ)": [-39.5, -29.4, -22.4], "r²SCAN-D4": [-42.5, -31.9, -24.5], "ωB97M(2)": [-40.7, -30.4, -23.2], "CCSD(T)": [-40.8, -30.5, -23.3]}}, "CH3CH2I": {"fastest_at_400_°C": "CH3CH2I → C2H5 + I", "log10 of a ceiling on the calculated channels' forward rate per second at 200, 300 and 400 °C": {"ωB97M-V": [-9.1, -5.1, -2.4], "PBE0-D3(BJ)": [-9.4, -5.3, -2.5], "r²SCAN-D4": [-8.0, -4.2, -1.5], "ωB97M(2)": [-10.2, -6.0, -3.1], "CCSD(T)": [-10.0, -5.8, -3.0]}}, "H2": {"fastest_at_400_°C": "H2 → 2 H", "log10 of a ceiling on the calculated channels' forward rate per second at 200, 300 and 400 °C": {"ωB97M-V": [-39.8, -31.6, -25.8], "PBE0-D3(BJ)": [-38.0, -30.1, -24.5], "r²SCAN-D4": [-39.4, -31.3, -25.6], "ωB97M(2)": [-39.8, -31.6, -25.8], "CCSD(T)": [-40.2, -31.9, -26.1]}}}}, "simulated_growth": {"about": "Simulated every 25 °C. Growth is the metal's atoms a nm² in the last cycle, and counts from 0.15. It's unlimited, as in chemical vapour deposition, if it's over 30 or if a dose of the precursor by itself still deposits over a quarter as much after 200 to 1,900 s of it, on the shared steps, which lack any traps or routes that this cycle's add. That deposit may then still be changing, by tenfold or more. What one reactant deposits otherwise is named at about that share, and etching is a net loss of the metal. Such rates assume an endless supply of gas. Self-limited growth needn't be saturated, since the cycle may clear the residues that stop a reactant by itself. A window is where growth is self-limited, the metal's share of the deposit is within 9 at.% of the film's, the precursor doesn't go on depositing with its residues, and no foreign solid is named. One is named only if it's favoured at the end of every dose (in unlimited growth, of the precursor's), among the elements and the incomplete set of compounds, nearly all binary, that were calculated. The face also has to hold over one atom a nm² of each of its foreign elements, even if only in whole ligands, so a solid may be favoured within a window too. Of several, the one that gains most for each of its atoms is named, though another may be more stable. All four functionals put every checked deposition from a halide, a carbonyl or RuO4 too far uphill, by about half of its enthalpy's mean size, so a lack of growth, or etching, may be false even where they agree.", "doubt": "WO2F2 leaves as fast as its vapour pressure in the model allows at 200 to 250 °C in r²SCAN+rVV10; 175 to 200 °C in optB88-vdW. That rate is an upper bound, and the pressure can be several powers of ten off, so any etching, onset or end of growth there is unsure. Near or below the simulated amounts of O*, DFT's layers rebuild the face or react, so their saturation is unsure, and a real face may go on reacting.", "rev-vdW-DF2": {"outcomes": {"50 to 600 °C": "no growth of W, with solid WC favoured", "625 °C": "self-limited growth, with solid WC favoured", "650 °C": "self-limited growth"}, "°C": [100, 150, 200, 250, 300, 350, 400], "W in a cycle": [0, 0, 0, 0, 0, 0, 0], "W from the precursor alone": [0, 0.013, 0.026, 0, 0, 0, 0], "at_400_°C_where_the_cycles_give_no_growth": {"left_on_each_nm2": {"C2*": 5.8, "I*": 5.8, "O*": 2.3}, "most_limiting_step": "C* + O* → CO*, in the dose and purge of CH3CH2I. Its barrier on the bare face is 2.49 eV. Made ten times faster both ways, it raises the growth a few cycles later from 3.9e-06 to 0.0057, the most of 59 tried that pile up no residue. Over the last 20 of 200 more cycles the mean growth is 0.003 with that haste, and 0.0002 without."}}, "r²SCAN+rVV10": {"outcomes": {"50 to 75 °C": "no growth of W", "100 to 325 °C": "no growth of W, with solid WC favoured", "350 to 375 °C": "no growth of W", "400 to 525 °C": "no growth of W, with solid WC favoured", "550 °C": "self-limited growth, with solid WC favoured", "575 to 650 °C": "no growth of W, with solid WC favoured"}, "°C": [100, 150, 200, 250, 300, 350, 400], "W in a cycle": [0, 0, 0, 0, 0, 0, 0], "W from the precursor alone": [0, 0, 0.024, 0.0093, 0, 0, 0], "still_changing_in_the_last_cycle": "525 °C", "at_400_°C_where_the_cycles_give_no_growth": {"left_on_each_nm2": {"O*": 13, "I*": 1.3, "C2*": 0.69}}}, "optB88-vdW": {"outcomes": {"50 to 225 °C": "no growth of W, with solid WC favoured", "250 to 400 °C": "no growth of W, with solid C favoured", "425 to 575 °C": "no growth of W, with solid WC favoured", "600 °C": "self-limited growth, with solid WC favoured", "625 to 650 °C": "self-limited growth"}, "°C": [100, 150, 200, 250, 300, 350, 400], "W in a cycle": [0, 0, 0, 0, 0, 0, 0], "W from the precursor alone": [0, 0.0091, 0.025, 0, 0, 0, 0], "still_changing_in_the_last_cycle": "450 °C", "at_400_°C_where_the_cycles_give_no_growth": {"left_on_each_nm2": {"C2*": 6.2, "I*": 6.0, "O*": 1.5, "C*": 0.06}, "most_limiting_step": "C* + O* → CO*, in the dose and purge of CH3CH2I. Its barrier on the bare face is 2.45 eV. Made ten times faster both ways, it raises the growth a few cycles later from 0.0046 to 0.043, the most of 37 tried that pile up no residue. Over the last 20 of 200 more cycles the mean growth is 0.034 with that haste, and 0.0082 without."}}, "RPBE": {"outcomes": {"50 °C": "no growth of W", "75 to 525 °C": "no growth of W, with solid WC favoured", "550 to 650 °C": "etching, with solid WC favoured"}, "°C": [100, 150, 200, 250, 300, 350, 400], "W in a cycle": [0, 0, 0, 0, 0.01, 0, 0], "W from the precursor alone": [0, 0.025, 0.019, 0, 0, -0.017, -0.23], "still_changing_in_the_last_cycle": "325 °C", "at_400_°C_where_the_cycles_give_no_growth": {"left_on_each_nm2": {"C2*": 6.2, "I*": 3.6, "C*": 0.062}}}, "rev-vdW-DF2, if every adsorbate crowds every other": {"50 to 100 °C": "no growth of W", "125 to 250 °C": "no growth of W, with solid WC favoured", "275 to 375 °C": "no growth of W", "400 °C": "no growth of W, with solid WC favoured", "425 to 525 °C": "no growth of W", "550 °C": "self-limited growth", "575 to 600 °C": "no growth of W, with solid WC favoured", "625 °C": "self-limited growth, with solid WC favoured", "650 °C": "self-limited growth"}, "rev-vdW-DF2, if a metal atom can join or leave the film with one halogen, as at a kink": {"50 to 125 °C": "no growth of W, with solid WC favoured", "150 to 325 °C": "no growth of W", "350 to 600 °C": "no growth of W, with solid WC favoured", "625 °C": "self-limited growth, with solid WC favoured", "650 °C": "self-limited growth"}}, "one_simulated_cycle": {"about": "Cycle 3 of rev-vdW-DF2's simulation at 625 °C, on each nm². Only the largest amounts are given.", "doses": [{"dose": "WOF4", "gases_given_off_less_taken_up": {"WOF4(g)": -64, "WO2F2(g)": 28, "WF6(g)": 27, "WF5(g)": 6.7, "CO(g)": 6.1, "WOF3(g)": 0.65, "WF4(g)": 0.22}, "left_after_its_purge": {"C2*": 3.6, "I*": 3.5, "O*": 1.2, "C*": 0.53, "F*": 0.33}}, {"dose": "CH3CH2I", "gases_given_off_less_taken_up": {"H2(g)": 9.2, "CH3CH2I(g)": -3.7, "I(g)": 1.8, "CO(g)": 1.2, "HF(g)": 0.33, "I2(g)": 0.1, "HI(g)": 0.0076}, "left_after_its_purge": {"C2*": 7.0, "I*": 5.2, "C*": 0.081}}, {"dose": "H2", "gases_given_off_less_taken_up": {"HI(g)": 1.8, "H2(g)": -0.94, "C2H2(g)": 0.056}, "left_after_its_purge": {"C2*": 6.8, "I*": 3.5, "C*": 0.26}}]}, "simulated_window_up_to_400_°C": {"rev-vdW-DF2": "none", "r²SCAN+rVV10": "none", "optB88-vdW": "none", "RPBE": "none", "agreement": "No functional has one.", "rev-vdW-DF2, if every adsorbate crowds every other": "none", "rev-vdW-DF2, if a metal atom can join or leave the film with one halogen, as at a kink": "none"}}